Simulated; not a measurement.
{"material": "amorphous Ti₀.₉B₀.₁O₁.₉₅ on GaN", "family": "amorphous insulators on GaN and silicon carbide", "design": {"channel": "GaN", "host": "Ti", "guest": "B", "share": 0.1, "nitrogen": 0}, "what": "one periodic stack of amorphous Ti₀.₉B₀.₁O₁.₉₅ and GaN(0001), with two interfaces", "formula": "Ga120Ti34B4H18N120O83", "method": "Quenched from the melt with the learned potential PET-MAD, and partly relaxed in r²SCAN with the channel's inner planes held. The barriers use this stack's line-up, HSE06 edges for the channel, and dielectric-dependent PBE0 edges for the vibrating glass. The channel is two mirrored halves, whose backs are capped with hydrogen and face each other across a gap.", "check_against_measurements": {"summary": "Barriers for holes were compared with 18 photoemission values from three groups, mostly of simple oxides on GaN. A change of insulator within one group's values was 0.63 eV off, against 1.03 eV for predicting no change, but among the metal oxides alone it was hardly better than predicting no change. Barriers for electrons failed the same check (1.6 eV off, no better than no change), and oxynitrides, the interface's own dipole and the other properties are unchecked.", "properties": {"barrier for holes": {"bar": "missed, with an error in a change of 0.63 eV, where 0.5 was allowed and predicting no change gives 1.03", "least_change_taken_as_resolved": "0.65 eV"}}, "failed": {"barrier for electrons": "an error in a change of 1.63 eV, against a bar of 0.50 and 1.60 for predicting no change"}}, "known_limit": "Against 12 measured cases on GaN and SiC, ten of this method's conduction edges were within about 0.8 eV, as often high as low. MgO's was about 3 eV too low, and that of an oxide of Al and Ti 1.5 eV too high. So a change in the barrier for electrons between insulators was no better than predicting none.", "caveats": ["By our own rule, a cell is partly crystallised if its cations' strongest Bragg peak is over half a perfect crystal's. Glassy ones have 0.15 to 0.4 of it, and some lie between.", "The hybrid's gaps of these glasses can miss those of real films by about 2 eV either way. Silica's is 9.9 eV against a measured 8.9 (Afanas'ev and Stesmans, 2000), and MgO's barriers on GaN are 2.3 eV for holes and 0.1 for electrons, against a measured 1.2 and 2.8 (Supardan and colleagues, 2019)."], "against_photoemission": "This very pair wasn't compared. In the check's TiO₂ on GaN, the insulator's conduction edge over the channel's valence edge is 0.53 eV above one group's measured value, and the barrier for holes is 0.34 eV above one group's measured value. This design may miss by another amount.", "quench_ps": 13.8, "partly_crystallised": false, "strongest_bragg_peak_of_the_cations": 0.255, "barriers_ev": {"electrons": 0.874, "holes": 0.638}, "r2scan_gap_at_one_k_point_ev": 2.426, "largest_force_left_ev_angstrom": 0.085, "structure_from_learned_potential": {"lattice_angstrom": [[9.567, 5.524, 0.0], [-9.567, 5.524, 0.0], [0.0, 0.0, 44.95]], "sites_fractional": [["Ga", 0.9945, 0.4984, 0.6247], ["Ga", 0.1594, 0.8298, 0.6195], ["Ga", 0.9947, 0.9926, 0.6231], ["Ga", 0.1602, 0.3285, 0.6224], ["Ga", 0.3273, 0.6678, 0.6231], ["Ga", 0.3268, 0.1704, 0.6246], ["Ga", 0.4928, 0.5056, 0.6266], ["Ga", 0.6591, 0.8339, 0.6238], ["Ga", 0.4933, 0.0006, 0.6253], ["Ga", 0.6594, 0.3328, 0.6242], ["Ga", 0.8284, 0.6651, 0.6214], ["Ga", 0.8318, 0.1623, 0.627], ["N", 0.1591, 0.662, 0.6087], ["N", 0.3283, 0.0027, 0.61], ["N", 0.1585, 0.1609, 0.6087], ["N", 0.3253, 0.4986, 0.6099], ["N", 0.4935, 0.8359, 0.6091], ["N", 0.4951, 0.3382, 0.611], ["N", 0.6618, 0.6675, 0.6104], ["N", 0.8298, 0.9978, 0.6102], ["N", 0.6644, 0.1655, 0.6121], ["N", 0.8267, 0.4966, 0.6095], ["N", 0.9937, 0.8291, 0.6067], ["N", 0.9932, 0.3305, 0.6107], ["Ga", 0.1657, 0.6652, 0.5658], ["Ga", 0.3337, 0.0013, 0.5664], ["Ga", 0.1658, 0.1654, 0.566], ["Ga", 0.3328, 0.4998, 0.5666], ["Ga", 0.4993, 0.8341, 0.5662], ["Ga", 0.4995, 0.3346, 0.5671], ["Ga", 0.6655, 0.6666, 0.5666], ["Ga", 0.8331, 0.0, 0.5668], ["Ga", 0.667, 0.1663, 0.5675], ["Ga", 0.8328, 0.4993, 0.5663], ["Ga", 0.999, 0.8332, 0.5646], ["Ga", 0.9987, 0.3326, 0.5669], ["N", 0.0, 0.5, 0.5522], ["N", 0.1667, 0.8333, 0.5522], ["N", 0.0, 0.0, 0.5522], ["N", 0.1667, 0.3333, 0.5522], ["N", 0.3333, 0.6667, 0.5522], ["N", 0.3333, 0.1667, 0.5522], ["N", 0.5, 0.5, 0.5522], ["N", 0.6667, 0.8333, 0.5522], ["N", 0.5, 0.0, 0.5522], ["N", 0.6667, 0.3333, 0.5522], ["N", 0.8333, 0.6667, 0.5522], ["N", 0.8333, 0.1667, 0.5522], ["Ga", 0.0, 0.5, 0.5086], ["Ga", 0.1667, 0.8333, 0.5086], ["Ga", 0.0, 0.0, 0.5086], ["Ga", 0.1667, 0.3333, 0.5086], ["Ga", 0.3333, 0.6667, 0.5086], ["Ga", 0.3333, 0.1667, 0.5086], ["Ga", 0.5, 0.5, 0.5086], ["Ga", 0.6667, 0.8333, 0.5086], ["Ga", 0.5, 0.0, 0.5086], ["Ga", 0.6667, 0.3333, 0.5086], ["Ga", 0.8333, 0.6667, 0.5086], ["Ga", 0.8333, 0.1667, 0.5086], ["N", 0.1667, 0.6667, 0.4944], ["N", 0.3333, 1.0, 0.4944], ["N", 0.1667, 0.1667, 0.4944], ["N", 0.3333, 0.5, 0.4944], ["N", 0.5, 0.8333, 0.4944], ["N", 0.5, 0.3333, 0.4944], ["N", 0.6667, 0.6667, 0.4944], ["N", 0.8333, 1.0, 0.4944], ["N", 0.6667, 0.1667, 0.4944], ["N", 0.8333, 0.5, 0.4944], ["N", 0.0, 0.8333, 0.4944], ["N", 1.0, 0.3333, 0.4944], ["Ga", 0.1667, 0.6667, 0.4509], ["Ga", 0.3333, 1.0, 0.4509], ["Ga", 0.1667, 0.1667, 0.4509], ["Ga", 0.3333, 0.5, 0.4509], ["Ga", 0.5, 0.8333, 0.4509], ["Ga", 0.5, 0.3333, 0.4509], ["Ga", 0.6667, 0.6667, 0.4509], ["Ga", 0.8333, 1.0, 0.4509], ["Ga", 0.6667, 0.1667, 0.4509], ["Ga", 0.8333, 0.5, 0.4509], ["Ga", 0.0, 0.8333, 0.4509], ["Ga", 1.0, 0.3333, 0.4509], ["N", 0.0, 0.5, 0.4366], ["N", 0.1667, 0.8333, 0.4366], ["N", 0.0, 0.0, 0.4366], ["N", 0.1667, 0.3333, 0.4366], ["N", 0.3333, 0.6667, 0.4366], ["N", 0.3333, 0.1667, 0.4366], ["N", 0.5, 0.5, 0.4366], ["N", 0.6667, 0.8333, 0.4366], ["N", 0.5, 0.0, 0.4366], ["N", 0.6667, 0.3333, 0.4366], ["N", 0.8333, 0.6667, 0.4366], ["N", 0.8333, 0.1667, 0.4366], ["Ga", 0.0, 0.5, 0.3931], ["Ga", 0.1667, 0.8333, 0.3931], ["Ga", 0.0, 0.0, 0.3931], ["Ga", 0.1667, 0.3333, 0.3931], ["Ga", 0.3333, 0.6667, 0.3931], ["Ga", 0.3333, 0.1667, 0.3931], ["Ga", 0.5, 0.5, 0.3931], ["Ga", 0.6667, 0.8333, 0.3931], ["Ga", 0.5, 0.0, 0.3931], ["Ga", 0.6667, 0.3333, 0.3931], ["Ga", 0.8333, 0.6667, 0.3931], ["Ga", 0.8333, 0.1667, 0.3931], ["N", 0.1667, 0.6667, 0.3788], ["N", 0.3333, 1.0, 0.3788], ["N", 0.1667, 0.1667, 0.3788], ["N", 0.3333, 0.5, 0.3788], ["N", 0.5, 0.8333, 0.3788], ["N", 0.5, 0.3333, 0.3788], ["N", 0.6667, 0.6667, 0.3788], ["N", 0.8333, 1.0, 0.3788], ["N", 0.6667, 0.1667, 0.3788], ["N", 0.8333, 0.5, 0.3788], ["N", 0.0, 0.8333, 0.3788], ["N", 1.0, 0.3333, 0.3788], ["H", 0.3333, 1.0, 0.3562], ["H", 0.1667, 0.1667, 0.3562], ["H", 0.3333, 0.5, 0.3562], ["H", 0.5, 0.8333, 0.3562], ["H", 0.6667, 0.6667, 0.3562], ["H", 0.6667, 0.1667, 0.3562], ["H", 0.8333, 0.5, 0.3562], ["H", 0.0, 0.8333, 0.3562], ["H", 1.0, 0.3333, 0.3562], ["Ga", 0.0018, 0.5021, 0.9989], ["Ga", 0.1688, 0.8319, 0.9998], ["Ga", 0.0014, 0.0009, 0.0016], ["Ga", 0.163, 0.3321, 0.0022], ["Ga", 0.3369, 0.6713, 0.0005], ["Ga", 0.3356, 0.1737, 0.9994], ["Ga", 0.5023, 0.5023, 0.0009], ["Ga", 0.6678, 0.8372, 0.0], ["Ga", 0.5018, 0.0016, 0.0012], ["Ga", 0.6673, 0.3368, 0.0002], ["Ga", 0.8343, 0.6656, 0.0], ["Ga", 0.8344, 0.1666, 0.0002], ["N", 0.1683, 0.666, 0.0147], ["N", 0.3332, 0.0036, 0.0132], ["N", 0.1685, 0.1675, 0.0151], ["N", 0.3329, 0.5012, 0.0139], ["N", 0.503, 0.8369, 0.0155], ["N", 0.5012, 0.3365, 0.0152], ["N", 0.6696, 0.6702, 0.0138], ["N", 0.8343, 0.0003, 0.0149], ["N", 0.6689, 0.1701, 0.0141], ["N", 0.8348, 0.5002, 0.0144], ["N", 0.0016, 0.8327, 0.0136], ["N", 0.9981, 0.3348, 0.0141], ["Ga", 0.1668, 0.6663, 0.0577], ["Ga", 0.3331, 0.0006, 0.0573], ["Ga", 0.1675, 0.1667, 0.0582], ["Ga", 0.3336, 0.5006, 0.0577], ["Ga", 0.5006, 0.8338, 0.0582], ["Ga", 0.5002, 0.3335, 0.058], ["Ga", 0.6674, 0.6675, 0.0576], ["Ga", 0.8331, 0.9998, 0.058], ["Ga", 0.6672, 0.1674, 0.0576], ["Ga", 0.8337, 0.4998, 0.0576], ["Ga", 0.0003, 0.8329, 0.0575], ["Ga", 0.9993, 0.3338, 0.0577], ["N", 0.0, 0.5, 0.072], ["N", 0.1667, 0.8333, 0.072], ["N", 0.0, 0.0, 0.072], ["N", 0.1667, 0.3333, 0.072], ["N", 0.3333, 0.6667, 0.072], ["N", 0.3333, 0.1667, 0.072], ["N", 0.5, 0.5, 0.072], ["N", 0.6667, 0.8333, 0.072], ["N", 0.5, 0.0, 0.072], ["N", 0.6667, 0.3333, 0.072], ["N", 0.8333, 0.6667, 0.072], ["N", 0.8333, 0.1667, 0.072], ["Ga", 0.0, 0.5, 0.1156], ["Ga", 0.1667, 0.8333, 0.1156], ["Ga", 0.0, 0.0, 0.1156], ["Ga", 0.1667, 0.3333, 0.1156], ["Ga", 0.3333, 0.6667, 0.1156], ["Ga", 0.3333, 0.1667, 0.1156], ["Ga", 0.5, 0.5, 0.1156], ["Ga", 0.6667, 0.8333, 0.1156], ["Ga", 0.5, 0.0, 0.1156], ["Ga", 0.6667, 0.3333, 0.1156], ["Ga", 0.8333, 0.6667, 0.1156], ["Ga", 0.8333, 0.1667, 0.1156], ["N", 0.1667, 0.6667, 0.1298], ["N", 0.3333, 1.0, 0.1298], ["N", 0.1667, 0.1667, 0.1298], ["N", 0.3333, 0.5, 0.1298], ["N", 0.5, 0.8333, 0.1298], ["N", 0.5, 0.3333, 0.1298], ["N", 0.6667, 0.6667, 0.1298], ["N", 0.8333, 1.0, 0.1298], ["N", 0.6667, 0.1667, 0.1298], ["N", 0.8333, 0.5, 0.1298], ["N", 0.0, 0.8333, 0.1298], ["N", 1.0, 0.3333, 0.1298], ["Ga", 0.1667, 0.6667, 0.1733], ["Ga", 0.3333, 1.0, 0.1733], ["Ga", 0.1667, 0.1667, 0.1733], ["Ga", 0.3333, 0.5, 0.1733], ["Ga", 0.5, 0.8333, 0.1733], ["Ga", 0.5, 0.3333, 0.1733], ["Ga", 0.6667, 0.6667, 0.1733], ["Ga", 0.8333, 1.0, 0.1733], ["Ga", 0.6667, 0.1667, 0.1733], ["Ga", 0.8333, 0.5, 0.1733], ["Ga", 0.0, 0.8333, 0.1733], ["Ga", 1.0, 0.3333, 0.1733], ["N", 0.0, 0.5, 0.1876], ["N", 0.1667, 0.8333, 0.1876], ["N", 0.0, 0.0, 0.1876], ["N", 0.1667, 0.3333, 0.1876], ["N", 0.3333, 0.6667, 0.1876], ["N", 0.3333, 0.1667, 0.1876], ["N", 0.5, 0.5, 0.1876], ["N", 0.6667, 0.8333, 0.1876], ["N", 0.5, 0.0, 0.1876], ["N", 0.6667, 0.3333, 0.1876], ["N", 0.8333, 0.6667, 0.1876], ["N", 0.8333, 0.1667, 0.1876], ["Ga", 0.0, 0.5, 0.2311], ["Ga", 0.1667, 0.8333, 0.2311], ["Ga", 0.0, 0.0, 0.2311], ["Ga", 0.1667, 0.3333, 0.2311], ["Ga", 0.3333, 0.6667, 0.2311], ["Ga", 0.3333, 0.1667, 0.2311], ["Ga", 0.5, 0.5, 0.2311], ["Ga", 0.6667, 0.8333, 0.2311], ["Ga", 0.5, 0.0, 0.2311], ["Ga", 0.6667, 0.3333, 0.2311], ["Ga", 0.8333, 0.6667, 0.2311], ["Ga", 0.8333, 0.1667, 0.2311], ["N", 0.1667, 0.6667, 0.2454], ["N", 0.3333, 1.0, 0.2454], ["N", 0.1667, 0.1667, 0.2454], ["N", 0.3333, 0.5, 0.2454], ["N", 0.5, 0.8333, 0.2454], ["N", 0.5, 0.3333, 0.2454], ["N", 0.6667, 0.6667, 0.2454], ["N", 0.8333, 1.0, 0.2454], ["N", 0.6667, 0.1667, 0.2454], ["N", 0.8333, 0.5, 0.2454], ["N", 0.0, 0.8333, 0.2454], ["N", 1.0, 0.3333, 0.2454], ["H", 0.3333, 1.0, 0.2681], ["H", 0.1667, 0.1667, 0.2681], ["H", 0.3333, 0.5, 0.2681], ["H", 0.5, 0.8333, 0.2681], ["H", 0.6667, 0.6667, 0.2681], ["H", 0.6667, 0.1667, 0.2681], ["H", 0.8333, 0.5, 0.2681], ["H", 0.0, 0.8333, 0.2681], ["H", 1.0, 0.3333, 0.2681], ["O", 0.8765, 0.6943, 0.8073], ["Ti", 0.5957, 0.203, 0.6987], ["O", 0.2401, 0.6885, 0.9094], ["O", 0.011, 0.016, 0.9608], ["O", 0.4613, 0.0216, 0.6663], ["O", 0.4808, 0.1349, 0.8036], ["O", 0.9704, 0.145, 0.8557], ["O", 0.4714, 0.4571, 0.744], ["O", 0.6586, 0.3487, 0.6657], ["O", 0.3176, 0.2061, 0.6642], ["O", 0.2362, 0.9477, 0.7089], ["O", 0.868, 0.037, 0.7185], ["O", 0.7993, 0.2751, 0.7677], ["Ti", 0.5276, 0.8891, 0.8662], ["O", 0.6821, 0.9954, 0.769], ["Ti", 0.9422, 0.2966, 0.8528], ["O", 0.3543, 0.5285, 0.9193], ["O", 0.0472, 0.9053, 0.7604], ["Ti", 0.8201, 0.4498, 0.7509], ["O", 0.1539, 0.0845, 0.8106], ["O", 0.5039, 0.5137, 0.9594], ["Ti", 0.6826, 0.0244, 0.9351], ["O", 0.7679, 0.152, 0.8206], ["O", 0.1492, 0.3078, 0.961], ["Ti", 0.8336, 0.4929, 0.6849], ["Ti", 0.1707, 0.9582, 0.8953], ["Ti", 0.4483, 0.6753, 0.6891], ["O", 0.7017, 0.9168, 0.8597], ["O", 0.771, 0.3355, 0.7119], ["O", 0.9629, 0.6099, 0.8489], ["O", 0.9823, 0.2962, 0.7242], ["Ti", 0.833, 0.6613, 0.8472], ["Ti", 0.7205, 0.9752, 0.8094], ["O", 0.3238, 0.7073, 0.6629], ["B", 0.116, 0.4566, 0.8125], ["O", 0.3729, 0.7113, 0.9605], ["O", 0.0944, 0.4299, 0.8746], ["Ti", 0.6697, 0.2432, 0.8034], ["O", 0.4271, 0.7366, 0.7705], ["Ti", 0.3055, 0.8674, 0.6841], ["O", 0.9122, 0.8435, 0.8583], ["Ti", 0.6815, 0.4982, 0.9309], ["O", 0.1586, 0.181, 0.7043], ["Ti", 0.8865, 0.9821, 0.8743], ["O", 0.1649, 0.3659, 0.8145], ["O", 0.4847, 0.5682, 0.6642], ["Ti", 0.6275, 0.2415, 0.8746], ["Ti", 0.532, 0.6835, 0.9344], ["O", 0.3367, 0.0093, 0.9183], ["Ti", 0.0308, 0.645, 0.81], ["O", 0.6342, 0.144, 0.9163], ["Ti", 0.3082, 0.3533, 0.9397], ["O", 0.3704, 0.8031, 0.7126], ["O", 0.3713, 0.7112, 0.8578], ["Ti", 0.4969, 0.172, 0.9363], ["O", 0.6543, 0.8433, 0.9586], ["O", 0.6442, 0.5497, 0.8526], ["O", 0.6431, 0.3404, 0.9595], ["O", 0.1391, 0.8286, 0.8063], ["B", 0.9962, 0.8147, 0.6647], ["O", 0.8314, 0.0402, 0.9111], ["O", 0.5289, 0.057, 0.8645], ["O", 0.5032, 0.2291, 0.7261], ["Ti", 0.3326, 0.1231, 0.8282], ["Ti", 0.0129, 0.1261, 0.9332], ["O", 0.3733, 0.9488, 0.7585], ["Ti", 0.3996, 0.6937, 0.8105], ["O", 0.5294, 0.8795, 0.8206], ["O", 0.554, 0.3183, 0.9075], ["O", 0.1241, 0.814, 0.6613], ["O", 0.9791, 0.4124, 0.8186], ["O", 0.0039, 0.5201, 0.9581], ["Ti", 0.4667, 0.4471, 0.8392], ["O", 0.527, 0.8492, 0.9103], ["O", 0.9729, 0.4901, 0.6654], ["Ti", 0.4904, 0.8841, 0.7472], ["O", 0.8297, 0.5278, 0.9108], ["Ti", 0.9848, 0.6446, 0.9361], ["O", 0.9666, 0.5611, 0.7723], ["O", 0.1961, 0.5986, 0.8082], ["O", 0.4315, 0.2601, 0.8536], ["O", 0.8419, 0.1334, 0.6678], ["Ti", 0.9993, 0.197, 0.6963], ["B", 0.3498, 0.4637, 0.739], ["O", 0.1997, 0.2415, 0.9127], ["O", 0.284, 0.1633, 0.758], ["O", 0.6588, 0.3895, 0.7755], ["O", 0.0655, 0.7819, 0.9054], ["Ti", 0.8611, 0.1582, 0.7524], ["O", 0.4755, 0.5904, 0.8134], ["Ti", 0.3239, 0.8178, 0.9362], ["O", 0.3874, 0.3206, 0.8018], ["Ti", 0.2326, 0.9833, 0.7477], ["O", 0.9924, 0.1643, 0.7754], ["O", 0.8084, 0.2797, 0.8771], ["O", 0.8596, 0.5807, 0.72], ["Ti", 0.0046, 0.8967, 0.7988], ["O", 0.2408, 0.3882, 0.7577], ["O", 0.9895, 0.9335, 0.6625], ["O", 0.3604, 0.2163, 0.9583], ["Ti", 0.4693, 0.3146, 0.7628], ["O", 0.8736, 0.6823, 0.663], ["O", 0.5079, 0.0124, 0.9598], ["Ti", 0.1827, 0.2529, 0.7866], ["O", 0.3433, 0.5383, 0.7159], ["O", 0.8344, 0.1415, 0.9594], ["B", 0.2179, 0.2239, 0.6772], ["O", 0.8376, 0.6445, 0.9586], ["O", 0.6465, 0.6407, 0.9152], ["Ti", 0.704, 0.9632, 0.6962], ["O", 0.2371, 0.9906, 0.858], ["O", 0.1712, 0.8012, 0.9591], ["O", 0.3544, 0.4648, 0.8644], ["O", 0.6866, 0.3328, 0.8371], ["O", 0.0302, 0.0075, 0.9031], ["O", 0.6265, 0.8526, 0.6631], ["O", 0.1469, 0.2874, 0.6627], ["Ti", 0.2707, 0.5542, 0.8839], ["O", 0.5924, 0.8036, 0.7177], ["O", 0.8461, 0.9193, 0.8051], ["O", 0.6223, 0.0558, 0.714]]}, "structure_after_r2scan": {"lattice_angstrom": [[9.567, 5.524, 0.0], [-9.567, 5.524, 0.0], [0.0, 0.0, 44.95]], "sites_fractional": [["Ga", 0.998, 0.4983, 0.6247], ["Ga", 0.1632, 0.8303, 0.6202], ["Ga", 0.9974, 0.9918, 0.6233], ["Ga", 0.1645, 0.329, 0.6226], ["Ga", 0.3305, 0.6674, 0.6233], ["Ga", 0.3305, 0.1702, 0.6246], ["Ga", 0.4968, 0.5058, 0.6263], ["Ga", 0.6623, 0.8338, 0.6237], ["Ga", 0.4977, 0.0008, 0.6253], ["Ga", 0.663, 0.333, 0.6247], ["Ga", 0.8318, 0.6648, 0.622], ["Ga", 0.8364, 0.1624, 0.6269], ["N", 0.1625, 0.6627, 0.609], ["N", 0.332, 0.0026, 0.6102], ["N", 0.1614, 0.1607, 0.609], ["N", 0.3291, 0.4991, 0.6099], ["N", 0.4967, 0.8357, 0.6091], ["N", 0.499, 0.3382, 0.6109], ["N", 0.6661, 0.668, 0.6103], ["N", 0.833, 0.9977, 0.6102], ["N", 0.6684, 0.1661, 0.6122], ["N", 0.8301, 0.4968, 0.6098], ["N", 0.997, 0.8286, 0.607], ["N", 0.9973, 0.3308, 0.6108], ["Ga", 0.166, 0.6653, 0.566], ["Ga", 0.334, 0.0012, 0.5665], ["Ga", 0.166, 0.1654, 0.5662], ["Ga", 0.3332, 0.5, 0.5666], ["Ga", 0.4995, 0.8341, 0.5663], ["Ga", 0.5001, 0.3348, 0.5672], ["Ga", 0.6663, 0.6668, 0.5667], ["Ga", 0.8335, 0.0001, 0.5668], ["Ga", 0.6674, 0.1664, 0.5676], ["Ga", 0.8331, 0.4995, 0.5665], ["Ga", 0.9993, 0.8331, 0.5649], ["Ga", 0.9992, 0.3327, 0.567], ["N", 0.0, 0.5, 0.5522], ["N", 0.1667, 0.8333, 0.5522], ["N", 0.0, 0.0, 0.5522], ["N", 0.1667, 0.3333, 0.5522], ["N", 0.3333, 0.6667, 0.5522], ["N", 0.3333, 0.1667, 0.5522], ["N", 0.5, 0.5, 0.5522], ["N", 0.6667, 0.8333, 0.5522], ["N", 0.5, 0.0, 0.5522], ["N", 0.6667, 0.3333, 0.5522], ["N", 0.8333, 0.6667, 0.5522], ["N", 0.8333, 0.1667, 0.5522], ["Ga", 0.0, 0.5, 0.5086], ["Ga", 0.1667, 0.8333, 0.5086], ["Ga", 0.0, 0.0, 0.5086], ["Ga", 0.1667, 0.3333, 0.5086], ["Ga", 0.3333, 0.6667, 0.5086], ["Ga", 0.3333, 0.1667, 0.5086], ["Ga", 0.5, 0.5, 0.5086], ["Ga", 0.6667, 0.8333, 0.5086], ["Ga", 0.5, 0.0, 0.5086], ["Ga", 0.6667, 0.3333, 0.5086], ["Ga", 0.8333, 0.6667, 0.5086], ["Ga", 0.8333, 0.1667, 0.5086], ["N", 0.1667, 0.6667, 0.4944], ["N", 0.3333, 1.0, 0.4944], ["N", 0.1667, 0.1667, 0.4944], ["N", 0.3333, 0.5, 0.4944], ["N", 0.5, 0.8333, 0.4944], ["N", 0.5, 0.3333, 0.4944], ["N", 0.6667, 0.6667, 0.4944], ["N", 0.8333, 1.0, 0.4944], ["N", 0.6667, 0.1667, 0.4944], ["N", 0.8333, 0.5, 0.4944], ["N", 0.0, 0.8333, 0.4944], ["N", 1.0, 0.3333, 0.4944], ["Ga", 0.1667, 0.6667, 0.4509], ["Ga", 0.3333, 1.0, 0.4509], ["Ga", 0.1667, 0.1667, 0.4509], ["Ga", 0.3333, 0.5, 0.4509], ["Ga", 0.5, 0.8333, 0.4509], ["Ga", 0.5, 0.3333, 0.4509], ["Ga", 0.6667, 0.6667, 0.4509], ["Ga", 0.8333, 1.0, 0.4509], ["Ga", 0.6667, 0.1667, 0.4509], ["Ga", 0.8333, 0.5, 0.4509], ["Ga", 0.0, 0.8333, 0.4509], ["Ga", 1.0, 0.3333, 0.4509], ["N", 0.0, 0.5, 0.4366], ["N", 0.1667, 0.8333, 0.4366], ["N", 0.0, 0.0, 0.4366], ["N", 0.1667, 0.3333, 0.4366], ["N", 0.3333, 0.6667, 0.4366], ["N", 0.3333, 0.1667, 0.4366], ["N", 0.5, 0.5, 0.4366], ["N", 0.6667, 0.8333, 0.4366], ["N", 0.5, 0.0, 0.4366], ["N", 0.6667, 0.3333, 0.4366], ["N", 0.8333, 0.6667, 0.4366], ["N", 0.8333, 0.1667, 0.4366], ["Ga", 0.0, 0.5, 0.3931], ["Ga", 0.1667, 0.8333, 0.3931], ["Ga", 0.0, 0.0, 0.3931], ["Ga", 0.1667, 0.3333, 0.3931], ["Ga", 0.3333, 0.6667, 0.3931], ["Ga", 0.3333, 0.1667, 0.3931], ["Ga", 0.5, 0.5, 0.3931], ["Ga", 0.6667, 0.8333, 0.3931], ["Ga", 0.5, 0.0, 0.3931], ["Ga", 0.6667, 0.3333, 0.3931], ["Ga", 0.8333, 0.6667, 0.3931], ["Ga", 0.8333, 0.1667, 0.3931], ["N", 0.1667, 0.6667, 0.3788], ["N", 0.3333, 1.0, 0.3788], ["N", 0.1667, 0.1667, 0.3788], ["N", 0.3333, 0.5, 0.3788], ["N", 0.5, 0.8333, 0.3788], ["N", 0.5, 0.3333, 0.3788], ["N", 0.6667, 0.6667, 0.3788], ["N", 0.8333, 1.0, 0.3788], ["N", 0.6667, 0.1667, 0.3788], ["N", 0.8333, 0.5, 0.3788], ["N", 0.0, 0.8333, 0.3788], ["N", 1.0, 0.3333, 0.3788], ["H", 0.3333, 1.0, 0.3562], ["H", 0.1667, 0.1667, 0.3562], ["H", 0.3333, 0.5, 0.3562], ["H", 0.5, 0.8333, 0.3562], ["H", 0.6667, 0.6667, 0.3562], ["H", 0.6667, 0.1667, 0.3562], ["H", 0.8333, 0.5, 0.3562], ["H", 0.0, 0.8333, 0.3562], ["H", 1.0, 0.3333, 0.3562], ["Ga", 0.0034, 0.502, 0.999], ["Ga", 0.1698, 0.8312, 0.9998], ["Ga", 0.0036, 0.0014, 0.0017], ["Ga", 0.1657, 0.3324, 0.0021], ["Ga", 0.3391, 0.672, 0.0002], ["Ga", 0.3374, 0.1733, 0.9991], ["Ga", 0.5044, 0.502, 0.0007], ["Ga", 0.6699, 0.8372, 0.0002], ["Ga", 0.5032, 0.0007, 0.0008], ["Ga", 0.6685, 0.3359, 0.0004], ["Ga", 0.8356, 0.6653, 0.0001], ["Ga", 0.8361, 0.1663, 1.0], ["N", 0.1703, 0.666, 0.0147], ["N", 0.3347, 0.0031, 0.0131], ["N", 0.1708, 0.1679, 0.0152], ["N", 0.3353, 0.5018, 0.0138], ["N", 0.505, 0.8371, 0.0155], ["N", 0.5026, 0.3361, 0.0152], ["N", 0.6713, 0.6702, 0.0139], ["N", 0.8365, 0.0006, 0.0149], ["N", 0.6702, 0.169, 0.014], ["N", 0.8363, 0.5, 0.0145], ["N", 0.003, 0.8324, 0.0136], ["N", 1.0, 0.3345, 0.014], ["Ga", 0.167, 0.6662, 0.0577], ["Ga", 0.3333, 0.0007, 0.0571], ["Ga", 0.1678, 0.1668, 0.0581], ["Ga", 0.3338, 0.5008, 0.0576], ["Ga", 0.5007, 0.8339, 0.0582], ["Ga", 0.5002, 0.3335, 0.058], ["Ga", 0.6675, 0.6674, 0.0575], ["Ga", 0.8333, 0.9999, 0.0579], ["Ga", 0.6673, 0.1671, 0.0575], ["Ga", 0.8338, 0.4998, 0.0576], ["Ga", 0.0004, 0.8328, 0.0575], ["Ga", 0.9995, 0.3338, 0.0576], ["N", 0.0, 0.5, 0.072], ["N", 0.1667, 0.8333, 0.072], ["N", 0.0, 0.0, 0.072], ["N", 0.1667, 0.3333, 0.072], ["N", 0.3333, 0.6667, 0.072], ["N", 0.3333, 0.1667, 0.072], ["N", 0.5, 0.5, 0.072], ["N", 0.6667, 0.8333, 0.072], ["N", 0.5, 0.0, 0.072], ["N", 0.6667, 0.3333, 0.072], ["N", 0.8333, 0.6667, 0.072], ["N", 0.8333, 0.1667, 0.072], ["Ga", 0.0, 0.5, 0.1156], ["Ga", 0.1667, 0.8333, 0.1156], ["Ga", 0.0, 0.0, 0.1156], ["Ga", 0.1667, 0.3333, 0.1156], ["Ga", 0.3333, 0.6667, 0.1156], ["Ga", 0.3333, 0.1667, 0.1156], ["Ga", 0.5, 0.5, 0.1156], ["Ga", 0.6667, 0.8333, 0.1156], ["Ga", 0.5, 0.0, 0.1156], ["Ga", 0.6667, 0.3333, 0.1156], ["Ga", 0.8333, 0.6667, 0.1156], ["Ga", 0.8333, 0.1667, 0.1156], ["N", 0.1667, 0.6667, 0.1298], ["N", 0.3333, 1.0, 0.1298], ["N", 0.1667, 0.1667, 0.1298], ["N", 0.3333, 0.5, 0.1298], ["N", 0.5, 0.8333, 0.1298], ["N", 0.5, 0.3333, 0.1298], ["N", 0.6667, 0.6667, 0.1298], ["N", 0.8333, 1.0, 0.1298], ["N", 0.6667, 0.1667, 0.1298], ["N", 0.8333, 0.5, 0.1298], ["N", 0.0, 0.8333, 0.1298], ["N", 1.0, 0.3333, 0.1298], ["Ga", 0.1667, 0.6667, 0.1733], ["Ga", 0.3333, 1.0, 0.1733], ["Ga", 0.1667, 0.1667, 0.1733], ["Ga", 0.3333, 0.5, 0.1733], ["Ga", 0.5, 0.8333, 0.1733], ["Ga", 0.5, 0.3333, 0.1733], ["Ga", 0.6667, 0.6667, 0.1733], ["Ga", 0.8333, 1.0, 0.1733], ["Ga", 0.6667, 0.1667, 0.1733], ["Ga", 0.8333, 0.5, 0.1733], ["Ga", 0.0, 0.8333, 0.1733], ["Ga", 1.0, 0.3333, 0.1733], ["N", 0.0, 0.5, 0.1876], ["N", 0.1667, 0.8333, 0.1876], ["N", 0.0, 0.0, 0.1876], ["N", 0.1667, 0.3333, 0.1876], ["N", 0.3333, 0.6667, 0.1876], ["N", 0.3333, 0.1667, 0.1876], ["N", 0.5, 0.5, 0.1876], ["N", 0.6667, 0.8333, 0.1876], ["N", 0.5, 0.0, 0.1876], ["N", 0.6667, 0.3333, 0.1876], ["N", 0.8333, 0.6667, 0.1876], ["N", 0.8333, 0.1667, 0.1876], ["Ga", 0.0, 0.5, 0.2311], ["Ga", 0.1667, 0.8333, 0.2311], ["Ga", 0.0, 0.0, 0.2311], ["Ga", 0.1667, 0.3333, 0.2311], ["Ga", 0.3333, 0.6667, 0.2311], ["Ga", 0.3333, 0.1667, 0.2311], ["Ga", 0.5, 0.5, 0.2311], ["Ga", 0.6667, 0.8333, 0.2311], ["Ga", 0.5, 0.0, 0.2311], ["Ga", 0.6667, 0.3333, 0.2311], ["Ga", 0.8333, 0.6667, 0.2311], ["Ga", 0.8333, 0.1667, 0.2311], ["N", 0.1667, 0.6667, 0.2454], ["N", 0.3333, 1.0, 0.2454], ["N", 0.1667, 0.1667, 0.2454], ["N", 0.3333, 0.5, 0.2454], ["N", 0.5, 0.8333, 0.2454], ["N", 0.5, 0.3333, 0.2454], ["N", 0.6667, 0.6667, 0.2454], ["N", 0.8333, 1.0, 0.2454], ["N", 0.6667, 0.1667, 0.2454], ["N", 0.8333, 0.5, 0.2454], ["N", 0.0, 0.8333, 0.2454], ["N", 1.0, 0.3333, 0.2454], ["H", 0.3333, 1.0, 0.2681], ["H", 0.1667, 0.1667, 0.2681], ["H", 0.3333, 0.5, 0.2681], ["H", 0.5, 0.8333, 0.2681], ["H", 0.6667, 0.6667, 0.2681], ["H", 0.6667, 0.1667, 0.2681], ["H", 0.8333, 0.5, 0.2681], ["H", 0.0, 0.8333, 0.2681], ["H", 1.0, 0.3333, 0.2681], ["O", 0.8965, 0.6934, 0.8075], ["Ti", 0.6081, 0.2012, 0.6992], ["O", 0.2649, 0.6985, 0.9078], ["O", 0.0171, 0.0154, 0.9611], ["O", 0.4707, 0.02, 0.6665], ["O", 0.5002, 0.1372, 0.8035], ["O", 0.9907, 0.1474, 0.8566], ["O", 0.4944, 0.4592, 0.7442], ["O", 0.6675, 0.348, 0.6662], ["O", 0.3268, 0.2063, 0.6642], ["O", 0.2546, 0.9519, 0.7088], ["O", 0.8852, 0.0421, 0.7185], ["O", 0.8175, 0.2737, 0.7679], ["Ti", 0.5472, 0.8873, 0.8648], ["O", 0.703, 0.9939, 0.7689], ["Ti", 0.9559, 0.2946, 0.8534], ["O", 0.3617, 0.5293, 0.9198], ["O", 0.0788, 0.9067, 0.7613], ["Ti", 0.8419, 0.4503, 0.7513], ["O", 0.1787, 0.0864, 0.8107], ["O", 0.5092, 0.5112, 0.9595], ["Ti", 0.6934, 0.0202, 0.9342], ["O", 0.7892, 0.1498, 0.8208], ["O", 0.1554, 0.3069, 0.9611], ["Ti", 0.8432, 0.4917, 0.6854], ["Ti", 0.1755, 0.949, 0.8948], ["Ti", 0.4622, 0.6792, 0.689], ["O", 0.7236, 0.9153, 0.8587], ["O", 0.7831, 0.3339, 0.7119], ["O", 0.9763, 0.6027, 0.8495], ["O", 0.9991, 0.3015, 0.7246], ["Ti", 0.8529, 0.6622, 0.847], ["Ti", 0.745, 0.9743, 0.8092], ["O", 0.3314, 0.7061, 0.6631], ["B", 0.1379, 0.4548, 0.8132], ["O", 0.3769, 0.712, 0.9604], ["O", 0.1106, 0.4319, 0.8743], ["Ti", 0.6906, 0.2416, 0.8034], ["O", 0.446, 0.7351, 0.7703], ["Ti", 0.3171, 0.8648, 0.6842], ["O", 0.9389, 0.8452, 0.8592], ["Ti", 0.6819, 0.4934, 0.931], ["O", 0.1698, 0.1829, 0.7044], ["Ti", 0.9055, 0.982, 0.8742], ["O", 0.1895, 0.3666, 0.8151], ["O", 0.4934, 0.5705, 0.6637], ["Ti", 0.6407, 0.2374, 0.8747], ["Ti", 0.5398, 0.6869, 0.9336], ["O", 0.3392, 0.0055, 0.9185], ["Ti", 0.049, 0.6402, 0.811], ["O", 0.6376, 0.1375, 0.9162], ["Ti", 0.3145, 0.3534, 0.9396], ["O", 0.3895, 0.8062, 0.7124], ["O", 0.3915, 0.7123, 0.8569], ["Ti", 0.5023, 0.169, 0.9362], ["O", 0.661, 0.8433, 0.9589], ["O", 0.6654, 0.5475, 0.8533], ["O", 0.6453, 0.3346, 0.9597], ["O", 0.1578, 0.825, 0.8092], ["B", 0.0019, 0.814, 0.6652], ["O", 0.8444, 0.0393, 0.9111], ["O", 0.5454, 0.054, 0.8637], ["O", 0.5169, 0.2217, 0.7279], ["Ti", 0.3546, 0.1245, 0.8289], ["Ti", 0.0228, 0.1273, 0.9335], ["O", 0.3953, 0.9503, 0.7585], ["Ti", 0.4201, 0.6925, 0.8104], ["O", 0.5517, 0.8793, 0.8201], ["O", 0.561, 0.3144, 0.9078], ["O", 0.1306, 0.8152, 0.6619], ["O", 0.0002, 0.4098, 0.8189], ["O", 0.0072, 0.5167, 0.9582], ["Ti", 0.4872, 0.4487, 0.8399], ["O", 0.5513, 0.8476, 0.909], ["O", 0.981, 0.4894, 0.6655], ["Ti", 0.5118, 0.8839, 0.7473], ["O", 0.8319, 0.5224, 0.9114], ["Ti", 0.9836, 0.6391, 0.9365], ["O", 0.9878, 0.5593, 0.773], ["O", 0.2167, 0.597, 0.809], ["O", 0.4587, 0.2628, 0.8541], ["O", 0.8553, 0.1373, 0.6676], ["Ti", 0.0134, 0.2026, 0.6961], ["B", 0.3732, 0.4667, 0.7394], ["O", 0.2035, 0.2461, 0.9122], ["O", 0.3044, 0.171, 0.7589], ["O", 0.6816, 0.3914, 0.7762], ["O", 0.0738, 0.7717, 0.9057], ["Ti", 0.8824, 0.1598, 0.7527], ["O", 0.5018, 0.5948, 0.814], ["Ti", 0.325, 0.8191, 0.9367], ["O", 0.4106, 0.3244, 0.8027], ["Ti", 0.2615, 0.9933, 0.7473], ["O", 0.0143, 0.1656, 0.7755], ["O", 0.8219, 0.2726, 0.8784], ["O", 0.8777, 0.5805, 0.7207], ["Ti", 0.0321, 0.8969, 0.7995], ["O", 0.2643, 0.3916, 0.7582], ["O", 0.9929, 0.9318, 0.6626], ["O", 0.3626, 0.2134, 0.9581], ["Ti", 0.4917, 0.3181, 0.7642], ["O", 0.8796, 0.6806, 0.6635], ["O", 0.5071, 0.0067, 0.9594], ["Ti", 0.2038, 0.2537, 0.7866], ["O", 0.3665, 0.5429, 0.7166], ["O", 0.8378, 0.1397, 0.9594], ["B", 0.2296, 0.2272, 0.6772], ["O", 0.8383, 0.6412, 0.9589], ["O", 0.6515, 0.6371, 0.9152], ["Ti", 0.7203, 0.9644, 0.6959], ["O", 0.2558, 0.9932, 0.8586], ["O", 0.1704, 0.7971, 0.9593], ["O", 0.3767, 0.469, 0.8652], ["O", 0.7096, 0.3299, 0.8372], ["O", 0.0447, 0.0068, 0.904], ["O", 0.6349, 0.8541, 0.6631], ["O", 0.161, 0.2939, 0.663], ["Ti", 0.2866, 0.5564, 0.8835], ["O", 0.6102, 0.8061, 0.7177], ["O", 0.8743, 0.9224, 0.8059], ["O", 0.6384, 0.0559, 0.7139]]}, "definitions": "The barrier for holes is the channel's valence edge less the insulator's, and that for electrons is the insulator's conduction edge less the channel's. By our own rule, the glass's valence edge passes over one filled level for every 20 anions, which in oxides usually puts it 0.2 to 0.7 eV under the highest, and with nitrogen can put it further. Its conduction edge passes over up to as many empty levels that are spread over fewer than ten atoms.", "run_times": ["r²SCAN and HSE06 on the channel's crystal (4 atoms): 11 s on 16 vCPUs (Intel Xeon).", "melt, quench and vibrations of the glass with PET-MAD, 6 runs (106 atoms): 2,119 to 2,227 s each on 4 vCPUs (AMD EPYC).", "r²SCAN relaxation of the glass in the DFT code, 6 runs (106 atoms): 169 to 763 s each on 16 vCPUs (AMD EPYC, Intel Xeon).", "levels of the glass in the DFT code, once with HSE06 and twice with dielectric-dependent PBE0, 6 runs (106 atoms): 281 to 658 s each on 16 vCPUs (AMD EPYC, Intel Xeon).", "melt and quench of the insulator on the channel with PET-MAD, 10 runs (289 atoms): 703 to 2,804 s each on 16 vCPUs (AMD EPYC, Intel Xeon).", "r²SCAN relaxation of the stack in the DFT code, 10 runs (379 atoms): 392 to 1,318 s each on 16 vCPUs (AMD EPYC, Intel Xeon)."]}